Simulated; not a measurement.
{"formula": "Li2In2GeSe6", "space_group": "Cc", "property": "relaxed structure and ground state", "method": {"name": "optB86b-vdW", "program": "VASP 6.6.1", "in_general": "The crystal is relaxed with density functional theory in VASP, a plane-wave PAW code, using optB86b-vdW, a nonlocal van der Waals functional, with spin. DFT starts from a learned potential's guess (PET-MAD or PET-OMat) where that lies near the starting structure, and from the starting structure too where the guess goes far. A few collinear magnetic orders are tried wherever a moment survives, and the relaxation keeps the starting symmetry unless such an order lowers it. All this is at 0 K, for perfectly ordered crystals, without zero-point energy, spin–orbit coupling or a Hubbard U. VASP gives the energies, forces and stresses, and our own optimiser moves the atoms and the cell, with the stress corrected for the finite cutoff."}, "values": {"volume_Å3_per_atom": 25.9, "density_g_per_cm3": 4.6, "formation_energy_eV_per_atom": -0.679, "band_gap_eV": 1.13, "least_direct_gap_eV": 1.13, "magnetic_order": "none"}, "structure": {"cell": {"a": 12.775, "b": 7.458, "c": 12.744, "beta": 110.2}, "sites": [["Li", "4a", 0, 0.1014, 0], ["Li", "4a", 0.2135, 0.2997, 0.6707], ["In", "4a", 0.0262, 0.4037, 0.3168], ["In", "4a", 0.3464, 0.0708, 0.0126], ["Ge", "4a", 0.2774, 0.2332, 0.2537], ["Se", "4a", 0.0212, 0.253, 0.5014], ["Se", "4a", 0.1955, 0.2671, 0.0585], ["Se", "4a", 0.2027, 0.9749, 0.3067], ["Se", "4a", 0.2352, 0.4865, 0.3434], ["Se", "4a", 0.3979, 0.2338, 0.6247], ["Se", "4a", 0.4728, 0.2495, 0.303]], "relaxed_in": "optB86b-vdW", "starting_structure": "a measured one from the Crystallography Open Database", "before_relaxation": {"space_group": "Cc", "cell": {"a": 12.723, "b": 7.453, "c": 12.67, "beta": 109.83}, "sites": [["Li", "4a", 0, 0.099, 0], ["Li", "4a", 0.2073, 0.306, 0.6514], ["In", "4a", 0.0189, 0.4084, 0.3067], ["In", "4a", 0.3421, 0.0711, 0.0029], ["Ge", "4a", 0.2721, 0.2323, 0.2472], ["Se", "4a", 0.0131, 0.2558, 0.4877], ["Se", "4a", 0.1963, 0.264, 0.0536], ["Se", "4a", 0.1995, 0.9772, 0.3009], ["Se", "4a", 0.2247, 0.4853, 0.3295], ["Se", "4a", 0.3947, 0.2253, 0.6164], ["Se", "4a", 0.4654, 0.248, 0.299]]}}, "measured": ["Measured at an unlisted temperature: a = 12.723 Å, b = 7.453 Å, c = 12.670 Å and β = 109.83° (Yin et al., Inorganic Chemistry, 2012; COD 4329226). The relaxed volume is 0.8% larger. In the measured cell, the relaxed fractional coordinates put every atom within 0.14 Å of its measured place."], "notes_on_the_results": {"notes": ["Relaxed Li₂In₂GeSe₆: space group Cc, 22 atoms in the primitive cell, 25.90 Å³ per atom, 4.60 g/cm³", "Neighbours: Li1 has 5 Se (4 at 2.65 to 2.68 and 1 at 3.35 Å) [distorted LiSe₅ trigonal bipyramid; 1 more Se at 3.99 Å]. Li2 has 4 Se at 2.65 to 2.72 Å [LiSe₄, with angles of 86 to 123°]. In1 and In2 have 4 Se at 2.63 to 2.66 Å [InSe₄, with angles of 89 to 119°]. Ge has 4 Se (1 at 2.35 and 3 at 2.36 Å) [GeSe₄ tetrahedron, angles 103 to 118°]. Se1 and Se5 have 2 In at 2.63 to 2.64 Å and 2 Li at 2.66 to 2.68 Å. Se2, Se3 and Se6 have 1 Ge at 2.35 to 2.36 Å, 1 In at 2.64 to 2.66 Å and 1 Li at 2.65 to 2.72 Å. Se4 has 1 Ge at 2.36 Å, 1 In at 2.65 Å and 2 Li at 2.65 and 3.35 Å. The shortest Li–Ge distance is 3.65 Å, In–Ge 3.68 Å and In–In 3.94 Å.", "DFT ends in this structure both from the starting structure and from a learned potential's guess.", "Formation energy: −0.679 eV per atom, from bcc Li (space group Im-3m), tetragonal In (space group I4/mmm), Ge (space group Fd-3m) and trigonal Se (space group P3_121).", "Magnetism: no moments survive from a start with parallel spins.", "Band gap (optB86b-vdW): 1.13 eV, direct, at Γ."]}, "run_times": {"this_calculation": ["The learned potential PET-MAD, first guess at the structure, which DFT may not use (22 atoms): 12 s on 4 vCPUs (AMD EPYC).", "VASP, optB86b-vdW single point, 3 runs (22 atoms): from 1.8 min (15 k-points, spin-polarised, light settings) to 3.8 min (32 k-points) on 32 vCPUs (AMD EPYC), summing to 7.8 min.", "The learned potential PET-OMat, finite-difference Hessian to precondition DFT's relaxation, 2 runs (22 atoms): 15 to 16 s each on 4 vCPUs (AMD EPYC).", "VASP, optB86b-vdW relaxation, 2 runs (22 atoms): 4.4 min (9 k-points, 5 steps) and 6.5 min (15 k-points, 4 steps) on 32 vCPUs (AMD EPYC).", "VASP, optB86b-vdW single point with band energies (22 atoms, 18 k-points, bands at 74 k-points): 12 min on 32 vCPUs (AMD EPYC).", "Together these used 16 vCPU-hours."]}}